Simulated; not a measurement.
{"formula": "MoF5", "space_group": "C2/c", "property": "refractive index and optical absorption", "method": {"name": "r²SCAN+U+rVV10 by independent particles, moved to HSE06's gap, without excitons, local fields, phonons or spin–orbit coupling", "program": "dft", "known_error": "We have no test on magnets, and in our tests on 54 other crystals with direct gaps over 1.2 eV, it missed the refractive index measured below the gap by 3% on average."}, "notes": ["In a magnet one shift for all transitions is crude, and those within an ion's own shell, which colour many such crystals, are missing. Local fields would lower the index and the absorption most for light polarised perpendicular to its chains.", "The onsets share the error of HSE06's gap. In our one test on a magnet of a 4d or 5d metal HSE06's gap was about 2 eV wider than the measured one, and in 44 magnetic insulators of 3d metals it missed by 0.7 eV on average.", "Coordinates of k are in the reciprocal axes of the conventional cell.", "The remaining notes are on the crystal's structure and ground state.", "r²SCAN+U+rVV10 can choose the wrong magnetic order, or give one to a crystal that really has none.", "A U can give moments to a compound with one d electron that really has none, as it does the metal SrVO₃, and VO₂, whose ions really pair."], "caution": "Some of these results are doubtful; see the notes after them.", "values": {"refractive_index_at_long_wavelengths": 1.76, "electronic_permittivity": 3.08, "refractive_index_at_589_nm": 1.81, "refractive_index_at_589_nm_by_polarisation": {"along c": 1.71, "along b": 1.81, "perpendicular to the bc plane": 1.9}, "birefringence_at_long_wavelengths": 0.175, "birefringence_at_589_nm": 0.19, "abbe_number": null, "onset_of_direct_absorption_at_1_per_μm_eV": 2.15, "onset_above_band_gap_eV": 0.28, "onset_of_direct_absorption_at_10_per_μm_eV": 5.02, "direct_absorption_at_589_nm_per_μm": 0.83, "efficiency_of_an_ideal_solar_cell_0.5_μm_thick_by_direct_absorption_percent": 10.1}, "structure": {"cell": {"a": 9.556, "b": 4.802, "c": 7.48, "beta": 113.54}, "sites": [["Mo", "4a", 0, 0, 0], ["F", "4e", 0, 0.1569, 0.25], ["F", "8f", 0.0955, 0.3145, 0.9587], ["F", "8f", 0.1918, 0.1419, 0.6371]], "relaxed_in": "r²SCAN+U+rVV10 (U = 2.7 eV on Mo)", "starting_structure": "a calculated one from the Materials Project"}, "ground_state": {"method": "r²SCAN+U+rVV10", "program": "dft", "energy_above_hull_meV_per_atom": 53, "magnetic_order": "ferromagnetic", "kind_of_order_is_decided_in_this_method": false}, "notes_on_the_results": {"notes": ["Every transition is moved up by 0.41 eV, which makes the least direct gap 1.91 eV, as in HSE06. The band gap in HSE06 is 1.87 eV, and without phonons nothing is absorbed between the two.", "The transition across r²SCAN+U+rVV10's least direct gap, at a point near k = (0, 0.22, 0), is forbidden or nearly so: its Kane energy 2|p|²/m is under 0.01 eV. No transition at that point up to 3.0 eV higher has a mean Kane energy of 1 eV.", "Some polarisation reaches 1 per μm at 1.95 eV, but from 2.87 to 4.27 eV none does, and only at 4.71 eV do they all. The first polarisation lies along c and the last perpendicular to the bc plane, 88° apart. In between, the strongest absorption falls back to 0.00 per μm, at 3.33 eV.", "Up to 9 eV, the mean ε₂, smoothed by 0.1 eV, has peaks of 4.9 at 5.8 eV, 4.4 at 6.3 eV and 1.1 at 8.6 eV.", "Light of 589 nm lies above the direct gap, so the index there is the real part of a complex one, which we haven't tested and which can change fast with the wavelength. The mean index doesn't rise from 656 nm to 486, where it is 1.82 and 1.80, so it has no Abbe number.", "Sunlight (AM1.5G) offers 17.8 mA/cm² above the band gap of 1.87 eV, of which a film 500 nm thick on a mirror, with no reflection at its front, absorbs 7.1. With only the radiative loss of a perfect absorber with that gap, a film's efficiency would be 10.1%.", "A weaker band lies below the main absorption, and the onset at 1 per μm may be either's.", "The remaining notes are on the crystal's structure and ground state.", "The crystal's relaxation moved far from the starting structure.", "The crystal lies 53 meV per atom above another structure of this formula, one from the Materials Project in space group C2/m.", "The magnetic order is undecided, since the lowest states are too close to rank with confidence.", "The gap in r²SCAN+U+rVV10 may be too narrow, but a U on Mo or W can also open a gap in a crystal that is really a metal."]}, "run_times": {"this_property": ["HSE06 single point with band energies, 2 runs (12 atoms, 60 k-points, bands at 6 k-points, spin-polarised): 31 to 36 s each on 16 vCPUs (AMD EPYC).", "PBEsol+U single point, 2 runs (12 atoms, 18 k-points, spin-polarised): 5 s each on 4 vCPUs (AMD EPYC).", "PBEsol+U search for the lowest filling of the orbitals (12 atoms, 18 k-points, spin-polarised, light settings): 54 s on 4 vCPUs (AMD EPYC).", "r²SCAN+U+rVV10 single point with independent-particle optics (12 atoms, 240 k-points, 95 bands, k·p interpolation between the k-points, spin-polarised): 48 s on 16 vCPUs (AMD EPYC).", "r²SCAN+U+rVV10 single point with independent-particle optics (12 atoms, 240 k-points, 1 k-point for the optics, 28 empty bands, spin-polarised): 31 s on 16 vCPUs (AMD EPYC).", "Together these used 43 vCPU-minutes."]}}